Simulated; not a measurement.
{"formula": "InCrF4", "space_group": "C2/c", "property": "refractive index and optical absorption", "method": {"name": "r²SCAN+U by independent particles, moved to HSE06's gap, without excitons, local fields, phonons or spin–orbit coupling", "program": "dft", "known_error": "We have no test on magnets, and in our tests on 54 other crystals with direct gaps over 1.2 eV, it missed the refractive index measured below the gap by 3% on average."}, "notes": ["In a magnet one shift for all transitions is crude, and those within an ion's own shell, which colour many such crystals, are missing.", "Spin–orbit coupling, which is left out, may change the gap and this spectrum.", "The onsets share the error of HSE06's gap. In our tests on 44 magnetic insulators of 3d metals, HSE06 missed the measured gap, mostly an edge of absorption, by 0.7 eV on average, and was usually too wide.", "The remaining notes are on the crystal's structure and ground state.", "In our tests on five chlorides and bromides, the gap in r²SCAN with a U was up to 1.5 eV too narrow. We have tested no fluoride, whose gap may be several eV too narrow.", "r²SCAN+U can choose the wrong magnetic order, or give one to a crystal that really has none."], "caution": "Some of these results are doubtful; see the notes after them.", "values": {"refractive_index_at_long_wavelengths": 1.94, "electronic_permittivity": 3.76, "refractive_index_at_589_nm": 2.07, "refractive_index_at_589_nm_by_polarisation": {"nearly perpendicular to the bc plane": 1.95, "along b": 2.06, "at 8° from c": 2.18}, "birefringence_at_long_wavelengths": 0.143, "birefringence_at_589_nm": 0.231, "abbe_number": null, "onset_of_direct_absorption_at_1_per_μm_eV": 2.59, "onset_above_band_gap_eV": 0.56, "onset_of_direct_absorption_at_10_per_μm_eV": 3.41, "direct_absorption_at_589_nm_per_μm": 0.52, "efficiency_of_an_ideal_solar_cell_0.5_μm_thick_by_direct_absorption_percent": 13.0}, "structure": {"cell": {"a": 13.374, "b": 5.002, "c": 5.362, "beta": 107.07}, "sites": [["In", "4e", 0, 0.2323, 0.25], ["Cr", "4c", 0.25, 0.25, 0], ["F", "8f", 0.1119, 0.3842, 0.9264], ["F", "8f", 0.2099, 0.05, 0.6774]], "relaxed_in": "r²SCAN+U (U = 1 eV on Cr)", "starting_structure": "a calculated one from the Alexandria database"}, "ground_state": {"method": "r²SCAN+U", "program": "dft", "energy_above_hull_meV_per_atom": 0, "magnetic_order": "antiferromagnetic"}, "notes_on_the_results": {"notes": ["Every transition is moved up by 0.83 eV, which makes the least direct gap 2.03 eV, as in HSE06. That is also its band gap.", "The transition across r²SCAN+U's least direct gap, at Γ, is weak: its Kane energy 2|p|²/m is 0.06 eV, as a mean over polarisations. The first transition at that point whose mean Kane energy is 1 eV or more lies 1.44 eV higher.", "Direct absorption that is under 1 per μm, but can still matter in a thick piece, begins at the least direct gap of 2.03 eV.", "Some polarisation reaches 1 per μm at 2.06 eV, and at 2.95 eV all of them do, a spread of 0.90 eV. The first polarisation lies at 31° from c and the last at 23° from a, 80° apart. In between, the strongest absorption falls back to 1.2 per μm, at 2.52 eV.", "Up to 9 eV, the mean ε₂, smoothed, has peaks of 1.9 at 3.6 eV, 3.8 at 4.5 eV and 4.9 at 7.1 eV.", "Light of 589 nm lies above the direct gap, so the index there is the real part of a complex one, which we haven't tested and which can change fast with the wavelength. The mean index rises by 0.1329 from 656 to 486 nm, for an Abbe number of 8.0, which doesn't count, since the crystal absorbs at or near those wavelengths.", "Sunlight (AM1.5G) offers 13.9 mA/cm² above the band gap of 2.03 eV, of which a film 500 nm thick on a mirror, with no reflection at its front, absorbs 8.2. With only the radiative loss of a perfect absorber with that gap, a film's efficiency would be 13.0%."]}, "run_times": {"this_property": ["HSE06 single point with band energies (12 atoms, 48 k-points, bands at 1 k-point, spin-polarised): 34 s on 16 vCPUs (AMD EPYC).", "r²SCAN+U single point with independent-particle optics, 2 runs (12 atoms, 243 k-points, spin-polarised): 40 s (1 k-point for the optics, 27 empty bands) and 8.1 min (47 empty bands) on 16 vCPUs (AMD EPYC).", "Together these used 2.5 vCPU-hours."]}}